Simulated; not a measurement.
{"formula": "Pb3Zn3(TeO6)(PO4)2", "space_group": "P321", "property": "spin–orbit splittings at the band edges", "method": {"name": "r²SCAN with spin–orbit coupling", "program": "dft", "known_error": "In our tests on 11 semiconductors with no atom heavier than tellurium, r²SCAN's split-off energies were typically 5% under the measured ones (in Carrier and Wei, arXiv:cond-mat/0403409), while its gaps are usually too narrow, and its spin splittings have had only one test against measurement (Sakano et al., arXiv:1205.3005)."}, "notes": ["The bands, and so the gap, were made self-consistent with spin–orbit coupling, with no atom moved.", "Coordinates of k are in the reciprocal axes of the conventional cell.", "The remaining notes are on the crystal's structure and ground state.", "The gap in r²SCAN is typically 20 to 30% too narrow, by our tests.", "With spin–orbit coupling a gap in r²SCAN is usually too narrow, so it needn't be nearer the real one than the gap without."], "structure": {"cell": {"a": 8.402, "c": 5.195}, "sites": [["Pb", "3e", 0.4063, 0, 0], ["Zn", "3f", 0.7506, 0, 0.5], ["P", "2d", "1/3", "2/3", 0.4526], ["Te", "1a", 0, 0, 0], ["O", "2d", "1/3", "2/3", 0.7458], ["O", "6g", 0.0923, 0.2165, 0.7883], ["O", "6g", 0.2007, 0.7269, 0.3382]], "relaxed_in": "r²SCAN", "starting_structure": "a measured one from the Crystallography Open Database"}, "values": {"r²SCAN_gap_without_the_coupling_eV": 3.78, "r²SCAN_gap_with_the_coupling_eV": 3.56, "valence_top_at": "near k = (0, 0, 0.08)", "conduction_bottom_at": "near k = (0.01, 0, 0.5)", "valence_spin_splitting_meV": 14, "conduction_spin_splitting_meV": 1, "conduction_spin_splitting_coefficient_α_eV_Å": 0.08}, "measured": ["Measured: band gap 4.9 eV (trigonal)."], "ground_state": {"method": "r²SCAN", "program": "dft", "energy_above_hull_meV_per_atom": 0, "magnetic_order": "none"}, "notes_on_the_results": {"notes": ["Without the coupling, neither edge is a threefold level that lies clear of the other bands, so no split-off energy is given.", "Spins at the valence edge: the band's two branches lie 14 meV apart. The edge lies 0.101 Å⁻¹ from Γ, where time reversal makes them meet, and 12 meV higher than the band there. The mean of the two branches is higher at the edge too, and without the coupling the edge already lies 0.15 Å⁻¹ from Γ. So it has been moved by something besides the splitting, and no linear coefficient describes it. Close to Γ the band's branches part by 2αk, with α of 0.14 eV Å along [0 0 1] and next to nothing across it, which doesn't count as the edge's.", "Spins at the conduction edge: the band's two branches lie 1.4 meV apart. The edge lies 0.009 Å⁻¹ from A, where time reversal makes them meet, and under 1 meV lower than the band there. Near A they part by 2αk, with a linear coefficient α of 0.08 eV Å across [0 0 1] and next to nothing along it. The spins point towards the point or away from it, in a radial pattern. Their component along any one axis makes up at most 49% of their squared length, with each direction of k weighted by its splitting squared. Rashba's pattern makes up 0% of the spins' squared length, with the same weights."]}, "run_times": {"this_property": ["r²SCAN+SOC single point with band energies (23 atoms, 36 k-points, with a search for the band edges over many further k-points): 63 s on 16 vCPUs (AMD EPYC)."]}}